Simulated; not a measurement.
{"formula": "NaBa4Ru3O12", "space_group": "P6_3mc", "property": "magnetic ground state among collinear orders", "method": {"name": "r²SCAN", "program": "dft", "known_error": "On insulators without a U in our tests, it told rightly whether a magnet has a net moment or is an antiferromagnet in 124 of 135, missed measured ordered moments by 0.4 μB on average, and gave an order to 9 of 22 that really have none. Its competing phases and elements may have used any of our builds. Put on one zero, their energies agreed within 0.13 meV per atom in nine of ten, but about one magnetic run in fifty ended in another state."}, "notes": ["The moments are spins alone, and a site's is that within a sphere whose radius is about 0.4 of its atom's shortest bond. That holds only a third to three quarters of a 4d or 5d ion's spin.", "A label such as Ru1 counts that element's sites, in the structure's order."], "caution": "Some of these results are doubtful; see the notes after them.", "values": {"magnetic_order": "antiferromagnetic", "kind_of_order_is_decided_in_this_method": true, "net_moment_μB_per_formula_unit": 0.0, "site_moments_μB": {"Ru1": [1.41, -1.41], "Ru2": [1.35, -1.35], "Ru3": [1.32, -1.32], "O1": [0.03, -0.03], "O2": [0.22, -0.22], "O3": [0.11, -0.11], "O4": [0.19, -0.19]}, "list_of_orders": [{"order": "the ground state's order (spins opposed in all of the Ru1–Ru2 pairs at 2.69 Å, all of the Ru1–Ru3 pairs at 4.03 Å and all of the Ru2–Ru3 pairs at 5.78 Å)", "energy_meV_per_magnetic_atom": -11.5}, {"order": "spins opposed in all of the Ru1–Ru2 pairs at 2.69 Å, all of the Ru1–Ru3 pairs at 4.03 Å and none of the Ru2–Ru3 pairs at 5.78 Å", "energy_meV_per_magnetic_atom": 0}, {"order": "spins opposed in all of the Ru1–Ru2 pairs at 2.69 Å, 2/3 of the Ru1–Ru3 pairs at 4.03 Å and 2/3 of the Ru2–Ru3 pairs at 5.78 Å", "energy_meV_per_magnetic_atom": 10.9}]}, "structure": {"cell": {"a": 5.802, "c": 19.269}, "sites": [["Na", "2b", "1/3", "2/3", -0.0012], ["Ba", "2a", 0, 0, 0.0562], ["Ba", "2b", "1/3", "2/3", 0.1851], ["Ba", "2b", "1/3", "2/3", 0.4371], ["Ba", "2b", "1/3", "2/3", 0.8118], ["Ru", "2a", 0, 0, 0.2372], ["Ru", "2a", 0, 0, 0.3766], ["Ru", "2b", "1/3", "2/3", 0.6211], ["O", "6c", 0.1501, 0.8499, 0.3031], ["O", "6c", 0.1568, 0.8432, 0.9279], ["O", "6c", 0.1646, 0.8354, 0.6834], ["O", "6c", 0.4868, 0.5132, 0.5675]], "relaxed_in": "r²SCAN", "starting_structure": "a measured one from the Crystallography Open Database"}, "ground_state": {"method": "r²SCAN", "program": "dft", "energy_above_hull_meV_per_atom": 0}, "notes_on_the_results": {"notes": ["By their coarse meshes of k-points, the list's energies can be several meV off.", "Spins are opposed in all of the Ru1–Ru2 pairs at 2.69 Å. The spins form alternating (001) layers, 2.2 to 4.7 Å apart. The pairs that O bridges at over 140° are Ru–O–Ru at 4.03 Å (177°), all opposed.", "This is the lowest state found from 28 collinear starts. The list's distances and energies, per Ru, are from rougher runs with fewer k-points, on the structure relaxed from parallel spins. With the full k-points, and relaxed only where that promised a gain, this state lies 11.5 meV per Ru below the state that parallel spins led to. Relaxing this order promised next to no gain, so its structure is the one to which the parallel start relaxed. Some spins of a parallel start turned over by themselves, so there is no relaxed parallel state to compare with. The list leaves out further states, from +13.6 up.", "Without a U, the gap in r²SCAN of a compound with moments on an open d shell can be several times too narrow.", "The ground state leaves out spin–orbit coupling, which is strong on Ru, and can change or remove the moments, and with them the order and any gap."]}}